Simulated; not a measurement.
{"formula": "Tl2Bi2USe6", "space_group": "C2/m", "property": "magnetic ground state among collinear orders", "method": {"name": "r²SCAN+rVV10", "program": "dft", "known_error": "On compounds of Ce, Yb and the actinides in our tests, it told rightly whether a magnet has a net moment or is an antiferromagnet in 29 of 41, and gave moments to 30 of 43 that have no magnetic order. Its competing phases and elements may have used any of our builds. Put on one zero, their energies agreed within 0.13 meV per atom in nine of ten, but about one magnetic run in fifty ended in another state."}, "notes": ["The moments are spins alone, and a site's is that within a sphere whose radius is about 0.4 of its atom's shortest bond.", "A label such as Se1 counts that element's sites, in the structure's order.", "The values with spin–orbit coupling rest on a further run, with no atom moved and the spins started along c. All the others leave it out. A small change in an actinide's spin doesn't show that the coupling matters little.", "A partly filled 5f shell has several states in r²SCAN, and a calculation can end in one that is up to 0.1 eV per atom above the lowest, with another gap and another ranking of the magnetic orders.", "The moments on uranium are the spins alone, without the orbital moment, which opposes the spin and is usually as large or larger. The real moments on uranium, and their order, may be quite different, or they may vanish.", "r²SCAN puts the filled 5f levels of uranium too high and the empty ones too low, so the real gap may be much wider than r²SCAN's.", "The ground state's band edges weren't searched for again with spin–orbit coupling, so its gap with that may be too wide. The ground state's two gaps alone don't show whether spin–orbit coupling has inverted the bands.", "With spin–orbit coupling a gap in r²SCAN+rVV10 is usually too narrow, unless the bands are inverted, so it needn't be nearer the real one than the gap without."], "caution": "Some of these results are doubtful; see the notes after them.", "values": {"magnetic_order": "antiferromagnetic", "kind_of_order_is_decided_in_this_method": true, "net_moment_μB_per_formula_unit": 0.0, "site_moments_μB": {"U": [2.01, -2.01], "Se1": [0.04, -0.04]}, "with_spin_orbit": {"sizes_of_spin_moments_μB": {"U": 1.85}}, "without_it_on_the_same_k_points": {"sizes_of_spin_moments_μB": {"U": 2.01}}, "list_of_orders": [{"order": "the ground state's order (spins opposed in 2/3 of the U–U pairs at 7.28 Å and none at 7.98 Å)", "energy_meV_per_magnetic_atom": -1.1}, {"order": "spins opposed in 2/3 of the U–U pairs at 7.28 Å and all at 7.98 Å", "energy_meV_per_magnetic_atom": -1.0}, {"order": "spins opposed in none of the U–U pairs at 7.28 Å and all at 7.98 Å", "energy_meV_per_magnetic_atom": -0.6}, {"order": "parallel spins", "energy_meV_per_magnetic_atom": 0}]}, "structure": {"cell": {"a": 7.277, "b": 12.606, "c": 7.983, "beta": 108.11}, "sites": [["Tl", "4g", 0, 0.1683, 0], ["Bi", "4h", 0, 0.3309, 0.5], ["U", "2c", 0, 0, 0.5], ["Se", "4i", 0.2519, 0, 0.2886], ["Se", "8j", 0.2362, 0.1611, 0.7134]], "relaxed_in": "r²SCAN+rVV10", "starting_structure": "a calculated one from the Alexandria database"}, "ground_state": {"method": "r²SCAN+rVV10", "program": "dft", "energy_above_hull_meV_per_atom": 20}, "notes_on_the_results": {"notes": ["By their coarse meshes of k-points, the list's energies can be several meV off.", "Spins are opposed in 2/3 of the U–U pairs at 7.28 Å and in none at 7.98 Å. The spins form alternating (010) layers, 6.3 Å apart. With its spins parallel, the net moment is 2.00 μB per formula unit, which counts the spin outside the spheres too. The spins lie 7.3 Å or more apart and hardly couple, so they would be paramagnetic at all but the lowest temperatures.", "This is the lowest state found from seven collinear starts. The list's distances and energies, per U, are from rougher runs with fewer k-points, on the structure relaxed from parallel spins. With the full k-points, and relaxed only where that promised a gain, this state lies 1.1 meV per U below parallel spins. Relaxing this order promised next to no gain, so its structure is the one to which the parallel start relaxed. The list leaves out the state without moments, which lies at +1161."]}}